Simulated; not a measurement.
{"formula": "RbYIn2Cl6", "space_group": "R3", "property": "phonon spectrum", "method": {"name": "harmonic phonons by finite displacements in r²SCAN+rVV10", "program": "Our DFT code for the forces and phonopy 4.13 for the interpolation, with our own scripts for the force constants and sums", "known_error": "In our tests of r²SCAN, 11 of 136 crystals with a measured structure had an imaginary mode, and in 7 crystals whose lowest mode was at 20i to 73i cm⁻¹, VASP's lay within 9 cm⁻¹ of it."}, "notes": ["The LO–TO splitting is from Born charges and ε∞ found by perturbation theory in our DFT code with r²SCAN.", "The optical frequencies at Γ are without the shift of the longitudinal modes.", "The zone's boundary is listed only where a wave doubles the cell.", "A negative frequency is an imaginary one.", "Wavevectors q are in the reciprocal axes of the conventional cell.", "The remaining notes are on the crystal's structure and ground state.", "The gap of a halide in r²SCAN+rVV10 is typically 25 to 35% too narrow, by our tests."], "caution": "Some of these results are doubtful; see the notes after them.", "values": {"has_imaginary_modes": true, "most_imaginary_frequency_cm-1": -11, "most_imaginary_at": "q = (1/6, 1/2, 2/3)", "highest_frequency_cm-1": 286, "optical_frequencies_at_gamma_cm-1": [30, 30, 33, 52, 53, 53, 65, 65, 74, 84, 84, 92, 97, 101, 101, 117, 117, 125, 150, 150, 157, 211, 211, 244, 251, 251, 267], "highest_longitudinal_frequency_at_gamma_cm-1": 286, "frequencies_at_zone_boundary_cm-1": {"q = (0, 1/2, 1)": [-8, 22, 28, 29, 32, 40, 45, 49, 51, 57, 61, 73, 86, 88, 91, 93, 104, 108, 124, 126, 130, 148, 161, 165, 212, 219, 249, 252, 266, 267], "q = (1/2, 0, 1/2)": [16, 20, 29, 30, 33, 35, 50, 52, 57, 62, 71, 78, 80, 84, 89, 99, 101, 107, 119, 126, 127, 145, 157, 165, 210, 217, 247, 251, 268, 275], "q = (0, 0, 3/2)": [17, 22, 22, 32, 36, 36, 50, 50, 59, 71, 71, 83, 86, 86, 91, 91, 91, 108, 124, 124, 135, 145, 145, 172, 214, 214, 251, 251, 266, 270]}, "dispersion_cm-1": {"(ζ, 0, 0)": {"ζ = 0": [0, 0, 0, 30, 33, 41, 52, 53, 58, 65, 67, 74, 84, 92, 92, 97, 101, 109, 117, 125, 129, 150, 157, 161, 211, 211, 244, 251, 267, 286], "ζ = 3/4*": [13, 20, 24, 32, 37, 39, 45, 54, 55, 61, 69, 80, 84, 87, 90, 93, 100, 107, 121, 125, 132, 145, 155, 167, 212, 215, 250, 254, 265, 269], "ζ = 3/2": [-8, 22, 28, 29, 32, 40, 45, 49, 51, 57, 61, 73, 86, 88, 91, 93, 104, 108, 124, 126, 130, 148, 161, 165, 212, 219, 249, 252, 266, 267]}, "(ζ, ζ, 0)": {"ζ = 0": [0, 0, 0, 30, 33, 41, 52, 53, 58, 65, 67, 74, 84, 92, 92, 97, 101, 109, 117, 125, 129, 150, 157, 161, 211, 211, 244, 251, 267, 286], "ζ = 1/3*": [12, 22, 26, 30, 36, 39, 43, 50, 53, 61, 69, 74, 82, 87, 90, 95, 103, 106, 123, 126, 129, 144, 159, 166, 211, 216, 248, 258, 265, 268], "ζ = 1/2": [-8, 22, 28, 29, 32, 40, 45, 49, 51, 57, 61, 73, 86, 88, 91, 93, 104, 108, 124, 126, 130, 148, 161, 165, 212, 219, 249, 252, 266, 267]}, "(0, 0, ζ)": {"ζ = 0": [0, 0, 0, 30, 30, 40, 53, 53, 62, 65, 65, 84, 84, 89, 96, 101, 101, 101, 117, 117, 126, 150, 150, 173, 211, 211, 251, 251, 267, 271], "ζ = 1/4*": [-5, 9, 9, 30, 31, 39, 52, 55, 60, 63, 67, 84, 84, 89, 96, 99, 102, 102, 118, 118, 126, 149, 150, 173, 211, 211, 251, 252, 266, 271], "ζ = 3/4*": [11, 15, 19, 33, 38, 38, 50, 53, 56, 58, 73, 84, 85, 86, 92, 93, 99, 107, 121, 122, 131, 146, 148, 172, 212, 213, 250, 252, 266, 271], "ζ = 3/2": [17, 22, 22, 32, 36, 36, 50, 50, 59, 71, 71, 83, 86, 86, 91, 91, 91, 108, 124, 124, 135, 145, 145, 172, 214, 214, 251, 251, 266, 270]}}, "density_of_states": {"bin_width_cm-1": 20, "percent_of_modes": [5, 14, 13, 8, 14, 7, 9, 6, 4, 0, 7, 0, 7, 7, 0], "percent_imaginary": 0.4}, "mean_frequency_cm-1": null, "zero_point_energy_meV_per_atom": null, "vibrational_entropy_J_per_K_mol_atoms": null, "isochoric_heat_capacity_J_per_K_mol_atoms": null}, "structure": {"cell": {"a": 7.978, "c": 17.155}, "sites": [["Rb", "3a", 0, 0, 0], ["Y", "3a", 0, 0, 0.475], ["In", "3a", 0, 0, 0.2441], ["In", "3a", 0, 0, 0.7573], ["Cl", "9b", 0.0243, 0.4171, 0.2176], ["Cl", "9b", 0.078, 0.662, 0.04]], "relaxed_in": "r²SCAN+rVV10", "starting_structure": "a calculated one from the Alexandria database"}, "ground_state": {"method": "r²SCAN+rVV10", "program": "our DFT code", "energy_above_hull_meV_per_atom": 57, "magnetic_order": "none"}, "notes_on_the_results": {"notes": ["The force constants are from frozen waves at 4 distinct wavevectors, on a superlattice that is at least 14 Å across. One more wave was calculated, where the interpolation was imaginary.", "There are imaginary modes at 2 of the 5 wavevectors that were calculated. The lowest calculated mode is 11i cm⁻¹ at q = (1/6, 1/2, 2/3). It has 40% of its kinetic energy on In, 38% on Cl and 18% on Rb. Cl moves furthest. So the crystal would probably distort at 0 K, unless zero-point motion prevents it. Heat can make such a structure stable, which harmonic phonons can't show.", "The sums over the modes don't count as values, since they need every mode to be real. With every imaginary mode, which is 0.4% of all, taken as a real one of the same size, the sums over the zone give a mean frequency of 113 cm⁻¹, a zero-point energy of 21.0 meV per atom, and at 298 K an entropy of 47.7 and a heat capacity of 24.1 J/(K·mol of atoms). The lowest gap in the spectrum runs from 109 to 116 cm⁻¹.", "The dispersion's lines are in the reciprocal axes of the conventional cell, and run from Γ up to the wave that doubles the primitive cell. A point with * is interpolated, which is least sure for the lowest branches, and can make a real mode imaginary. At ζ = 0 the longitudinal modes have their shift for that direction. Here the interpolation may well make the lowest modes too soft.", "The remaining notes are on the crystal's structure and ground state.", "The crystal's relaxation moved far from the starting structure."]}, "run_times": {"this_property": ["Our DFT code, r²SCAN+rVV10 single point, 22 runs (10 atoms): from 17 s to 59 s (both of those: 4×4×4 k-mesh) on 4 vCPUs (Intel Xeon), summing to 14 min.", "Our DFT code, r²SCAN+rVV10 single point, 102 runs: from 7 s (20 atoms, 32 k-points) to 2.3 min (60 atoms, 9 k-points) on 16 vCPUs, summing to 45 min.", "Our DFT code, r²SCAN DFPT permittivity and Born charges with their ground state (10 atoms, 3×3×3 k-mesh, further k-points of its own for the field's response): 15 s on 16 vCPUs (Intel Xeon).", "phonopy, phonon spectrum and thermal properties from given force constants (10 atoms): 2 s on 4 vCPUs (AMD EPYC).", "phonopy, phonon density of states from given force constants (10 atoms): 2 s on 4 vCPUs (AMD EPYC).", "phonopy, phonon dispersion from given force constants (10 atoms): 2 s on 4 vCPUs (AMD EPYC).", "Together these used 13 vCPU-hours."]}}